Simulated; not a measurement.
{"formula": "YNi2Sb", "space_group": "P6_3/mmc", "property": "magnetic ground state among collinear orders", "method": {"name": "r²SCAN", "program": "dft", "known_error": "On metals of V to Ni other than oxides and halides in our tests, it told rightly whether a magnet has a net moment or is an antiferromagnet in 82 of 96, made strong magnets' net moments 14% too large on average, and gave moments to 13 of 22 that have no magnetic order. Its competing phases and elements may have used any of our builds. Put on one zero, their energies agreed within 0.13 meV per atom in nine of ten, but about one magnetic run in fifty ended in another state."}, "notes": ["The moments are spins alone, and a site's is that within a sphere whose radius is about 0.4 of its atom's shortest bond.", "The values with spin–orbit coupling rest on a further run, with no atom moved and the spins started along c. All the others leave it out.", "The polarisation is averaged over about 0.1 eV.", "Moments that are too large can reverse the polarisation's sign, as they do in iron.", "In our tests r²SCAN made most magnetic metals' net moments too large, a few by over half. A weak moment can be several times too large, and even a large one may not be real."], "caution": "Some of these results are doubtful; see the notes after them.", "structure": {"cell": {"a": 4.272, "c": 8.833}, "sites": [["Y", "2c", "1/3", "2/3", 0.25], ["Ni", "4f", "1/3", "2/3", 0.5819], ["Sb", "2a", 0, 0, 0]], "relaxed_in": "r²SCAN", "starting_structure": "a calculated one from the Alexandria database"}, "values": {"magnetic_order": "ferromagnetic", "kind_of_order_is_decided_in_this_method": true, "net_moment_μB_per_formula_unit": 0.36, "magnetisation_T": 0.06, "site_moments_μB": {"Ni": 0.2}, "spin_polarisation_at_fermi_level_percent": 24, "with_spin_orbit": {"sizes_of_spin_moments_μB": {"Ni": 0.21}, "net_spin_moment_μB_per_formula_unit": 0.38}, "without_it_on_the_same_k_points": {"sizes_of_spin_moments_μB": {"Ni": 0.21}, "net_spin_moment_μB_per_formula_unit": 0.39}, "list_of_orders": [{"order": "parallel spins", "energy_meV_per_magnetic_atom": 0}, {"order": "no moments", "energy_meV_per_magnetic_atom": 6.6}]}, "ground_state": {"method": "r²SCAN", "program": "dft", "energy_above_hull_meV_per_atom": 137}, "notes_on_the_results": {"notes": ["By their coarse meshes of k-points, the list's energies can be several meV off.", "DFT often gives a metal weak moments that the real one lacks, so this one's may not be real.", "This is the lowest state found from nine collinear starts. The list's distances and energies, per Ni, are from rougher runs with fewer k-points, on the structure relaxed from parallel spins. With the two compared states relaxed and with the full k-points, the best other state lies 5.2 meV per Ni higher."]}}